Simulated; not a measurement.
{"formula": "Tl2TiI5Br", "space_group": "I4mm", "property": "Bader charges", "method": {"name": "r²SCAN+rVV10, with Bader's analysis of the density", "program": "our DFT code", "known_error": "In our tests on over 100 crystals, our DFT code's and VASP's mean charges of an element differed by 0.01 e in the median, and by about 0.3 e at most, in perchlorates, where our DFT code's match a calculation with all the electrons."}, "notes": ["A Bader charge is not an oxidation state: in a salt it's usually smaller, and in an alloy it also counts how the atoms share the space.", "Our own script averages the atoms' charges, and gives any maximum of the density on a bond between two like atoms of a non-metal or metalloid to those atoms.", "The values leave out spin–orbit coupling.", "The remaining notes are on the crystal's structure and ground state.", "With spin–orbit coupling a gap in r²SCAN+rVV10 is usually too narrow, so it needn't be nearer the real one than the gap without."], "caution": "The crystal's structure or ground state is in some doubt; see the notes after the results.", "structure": {"cell": {"a": 7.966, "c": 10.319}, "sites": [["Tl", "4b", 0, 0.5, 0], ["Ti", "2a", 0, 0, 0.2726], ["I", "2a", 0, 0, 1.0113], ["I", "8c", 0.2448, 0.2448, 0.2658], ["Br", "2a", 0, 0, 0.5098]], "relaxed_in": "r²SCAN+rVV10", "starting_structure": "a calculated one from the Alexandria database"}, "values": {"mean_charges_e": {"Tl": 0.71, "Ti": 1.77, "I": -0.52, "Br": -0.58}, "mean_basin_volumes_Å3": {"Tl": 33.9, "Ti": 10.0, "I": 42.8, "Br": 35.7}}, "ground_state": {"method": "r²SCAN+rVV10", "program": "our DFT code", "energy_above_hull_meV_per_atom": 33, "magnetic_order": "none"}, "notes_on_the_results": {"notes": ["The remaining notes are on the crystal's structure and ground state.", "The crystal's relaxation moved far from the starting structure.", "The crystal's strongest bonds, judged by their lengths, formed layers before its relaxation, and now form a three-dimensional network.", "At its size, the gap in r²SCAN+rVV10 is typically 20 to 40% too narrow, by our tests, and can be under half the real one."]}, "run_times": {"this_property": ["Our DFT code, r²SCAN+rVV10 single point with Bader charges (9 atoms, 5×5×5 k-mesh): 37 s on 4 vCPUs (Intel Xeon)."]}}